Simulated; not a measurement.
{"formula": "CoGa3", "space_group": "Cmcm", "property": "plasma frequency and Fermi velocity", "method": {"name": "r²SCAN", "program": "The DFT code and BoltzTraP2 26.3.1", "known_error": "In our tests on 28 metals, its plasma frequencies missed the measured ones by 13% in the median and were mostly too high, most of all in the magnets Fe and FeSn, at 1.7 and 2.6 times the measured."}, "notes": ["BoltzTraP2 interpolated the bands from 736 irreducible k-points. The sums over the Fermi surface are at 300 K, without spin–orbit coupling. The plasma frequency is Drude's, unscreened. All electrons are taken to have one mean free path λ, which isn't calculated. Correlations that make electrons heavier are left out.", "These are the figures of the magnetic order that is given, and can change much with that order.", "The remaining notes are on the crystal's structure and ground state.", "r²SCAN puts the magnetic metals Cr, Fe and Co too low in energy beside many of their compounds, so one that has been made can seem unstable, most of all where that element is among its competing phases.", "r²SCAN can give a metal moments that are too large, or that the real one lacks, and can choose the wrong order."], "caution": "The crystal's structure or ground state is in some doubt; see the notes after the results.", "structure": {"cell": {"a": 3.099, "b": 8.891, "c": 8.277}, "sites": [["Co", "4c", 0, 0.2342, 0.25], ["Ga", "4c", 0, 0.9521, 0.25], ["Ga", "8f", 0, 0.3621, 0.5431]], "relaxed_in": "r²SCAN", "starting_structure": "a calculated one from the Alexandria database"}, "values": {"plasma_frequency_eV": 2.62, "rms_fermi_velocity_1e5_m_per_s": 4.43, "resistivity_times_mean_free_path_1e-16_ohm_m2": 34.7, "lowest_plasma_frequency_eV": 2.07, "highest_plasma_frequency_eV": 2.9, "resistivity_times_mean_free_path_along_best_axis_1e-16_ohm_m2": 28.4, "resistivity_times_mean_free_path_along_worst_axis_1e-16_ohm_m2": 54.5}, "ground_state": {"method": "r²SCAN", "program": "dft", "energy_above_hull_meV_per_atom": 77, "magnetic_order": "antiferromagnetic"}, "notes_on_the_results": {"notes": ["The plasma frequency is 2.90 eV along c, 2.81 along b and 2.07 along a, with a root mean square of 2.62. On their own k-mesh, these sums have 0.19 states per eV and atom at the Fermi level.", "The resistivity times λ is 28.4 × 10⁻¹⁶ Ω m² along c, 30.3 along b and 54.5 along a, with a harmonic mean of 34.7.", "The remaining notes are on the crystal's structure and ground state.", "The crystal lies 77 meV per atom above another structure of this formula, a measured one (COD 1536084) in space group P4_2/mnm."]}, "run_times": {"this_property": ["r²SCAN single point with band energies, 5 runs (8 atoms, 768 k-points, spin-polarised): from 25 s (bands at 124 k-points) to 53 s (bands at 736 k-points) on 16 vCPUs (AMD EPYC), summing to 3.3 min.", "BoltzTraP2, band interpolation and Boltzmann transport, 3 runs (8 atoms, 8 bands): from 6 s (124 irreducible k-points) to 8 s (736 irreducible k-points) on 4 vCPUs, summing to 20 s.", "Together these used 55 vCPU-minutes."]}}